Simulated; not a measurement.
{"formula": "Er3Ni6Al2", "space_group": "Im-3m", "property": "electron–phonon coupling and superconductivity", "method": {"name": "Harmonic phonons and their coupling to the electrons by linear response in r²SCAN, without spin–orbit coupling, and then the isotropic Eliashberg equations, with an assumed μ* of 0.13, the conventional value (arXiv:cond-mat/9604124), which we take at the phonons' root mean square energy", "program": "our DFT code", "known_error": "In our tests on 39 superconductors it gave 0.3 to 5.5 times the measured transition temperature, and typically 1.3 times, on 20 its λ was typically 1.5 times the value inferred from experiment, and a few metals that hardly superconduct, or don't, got transitions of up to 12 K, but no crystal in those tests has 4f moments."}, "notes": ["The mesh of phonons stands for a supercell 15 Å wide. The electrons' smearing of 0.4 eV, with which the phonons were calculated, can hide a weak charge-density wave. For the sums over the Fermi surface, the phonons and their coupling were interpolated onto a much denser mesh.", "The 4f moments of Er, which would break the pairs and could remove any transition, are left out.", "A transition temperature of zero means that none was found down to 0.1 K.", "The remaining notes are on the crystal's structure and ground state.", "Er is calculated as trivalent, with its 4f electrons held in the core, so their moment and levels are left out. Its PAW file is pslibrary's, regenerated with an added f projector that was set by agreement with VASP."], "values": {"electron_phonon_coupling_lambda": 0.32, "lambda_by_the_element_that_moves": {"Er": 0.11, "Ni": 0.14, "Al": 0.07}, "three_lowest_branches_share_of_lambda_percent": 6, "most_strongly_coupled_share_of_the_zone_that_gives_half_of_lambda_percent": 45, "superconducting_temperature_without_4f_moments_K": 0.0, "superconducting_temperature_at_other_mu_star_without_4f_moments_K": {"0.10": 0.17, "0.16": 0}, "superconducting_temperature_anisotropic_without_4f_moments_K": 0.0, "sommerfeld_coefficient_with_phonon_enhancement_mJ_per_K2_per_mol_of_formula_units": 18, "states_of_both_spins_at_fermi_level_per_eV_per_atom": 0.52, "plasma_energy_eV": 2.3, "root_mean_square_fermi_speed_1e6_m_per_s": 0.25, "coupling_weighted_logarithmic_mean_phonon_energy_meV": 18, "coupling_weighted_root_mean_square_phonon_energy_meV": 21, "lambda_times_mean_square_phonon_energy_meV2": 140, "phonon_energy_below_which_half_of_lambda_lies_meV": 18, "highest_phonon_energy_meV": 44}, "structure": {"cell": {"a": 8.799}, "sites": [["Er", "12e", 0.2942, 0, 0], ["Ni", "24h", 0, 0.3344, 0.3344], ["Al", "8c", 0.25, 0.25, 0.25]], "relaxed_in": "r²SCAN", "starting_structure": "a calculated one from the Materials Project"}, "ground_state": {"method": "r²SCAN", "program": "our DFT code", "energy_above_hull_meV_per_atom": 0, "magnetic_order_without_4f_moments": "none"}, "notes_on_the_results": {"notes": ["With an eighth of the points on the mesh for the Fermi surface, λ comes out within 1%. The density of states on the mesh for the Fermi surface is 5% above the converged one, so λ is probably about as much too high. The figure that is given for the states at the Fermi level is the converged one, and not the mesh's. The phonons' own mesh wasn't refined."]}, "run_times": {"this_property": ["Our DFT code, r²SCAN single point, 2 runs (22 atoms): 12 s (3×3×3 k-mesh) and 24 s (7×7×7 k-mesh) on 4 vCPUs (AMD EPYC).", "Our DFT code, r²SCAN relaxation (22 atoms, 5×5×5 k-mesh, 2 steps): 7 s on 16 vCPUs (AMD EPYC).", "Our DFT code, r²SCAN DFPT electron–phonon coupling with its ground state, Boltzmann resistivity and Eliashberg equations (22 atoms, 4×4×4 k-mesh, 2×2×2 q-mesh, 12×12×12 fine k- and q-mesh): 25 min on 60 vCPUs (Intel Xeon).", "Together these used 26 vCPU-hours."]}}